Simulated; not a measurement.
{"formula": "PrSiP3", "space_group": "Pna2_1", "property": "surface energy and band edges", "of": {"face": "(1 1 0)", "termination": "Pr, with P at 0.18 Å, Pr at 0.30 Å, SiP at 0.51 Å, SiP2 at 0.71 Å, P at 0.98 Å, Si at 1.13 Å, 4 P at 1.45 Å, P at 1.66 Å and PrP2 at 1.81 Å beneath it as cut"}, "method": {"name": "r²SCAN on a slab, with HSE06 for the band edges that are marked so", "program": "our DFT code", "known_error": "In our tests on ten faces, ionisation energies were on average 0.4 eV off in HSE06 and 0.8 in r²SCAN, and up to 1.1 and 1.7 too low (MgO), and seven faces' affinities 0.3 and 0.4 eV off on average, and up to 0.9 and 1.2; the surface energy is untested."}, "notes": ["The cut breaks 10.6 Pr–P (3.00 to 3.32 Å) and 2.7 Si–P (2.23 Å) bonds per nm², for the two new faces together.", "The band edges leave out the 4f levels of Pr, which may really lie in the gap and set the ionisation energy or the affinity.", "The slab is bare and stoichiometric. A learned potential (PET-OMat) chose its cut and starting positions, from which r²SCAN relaxed it, with its middle held. A reconstruction may have been missed.", "The remaining notes are on the crystal's structure and ground state.", "Pr is calculated as trivalent, with its 4f electrons held in the core, so their moment and levels are left out. Its PAW file is pslibrary's, regenerated with an added f projector that was set by agreement with VASP."], "caution": "The crystal's structure or ground state is in some doubt; see the notes after the results.", "values": {"surface_energy_J_per_m2": 0.67, "ionisation_energy_eV": 4.41, "electron_affinity_eV": 3.91, "ionisation_energy_hse06_eV": 4.58, "electron_affinity_hse06_eV": 3.72, "gap_at_face_eV": 0.49, "tensile_surface_stress_averaged_over_directions_N_per_m": 0.9, "outer_atoms_move_out_from_slab_middle_A": {"Pr": -0.44}}, "structure": {"cell": {"a": 5.904, "b": 25.523, "c": 5.738}, "sites": [["Pr", "4a", 0.025, 0.0984, 0], ["Pr", "4a", 0.026, 0.4098, 0.4993], ["Si", "4a", 0.055, 0.7062, 0.4213], ["Si", "4a", 0.1155, 0.2092, 0.4235], ["P", "4a", 0.0187, 0.1281, 0.5025], ["P", "4a", 0.0227, 0.7118, 0.032], ["P", "4a", 0.029, 0.3754, 0.0022], ["P", "4a", 0.0867, 0.2162, 0.0339], ["P", "4a", 0.1836, 0.9977, 0.2979], ["P", "4a", 0.1853, 0.9978, 0.6957]], "relaxed_in": "r²SCAN", "starting_structure": "a calculated one from the Materials Project", "slab": {"atoms": 120, "thickness_A": 17.3, "surface_cell": {"a": 5.74, "b": 26.2, "gamma": 90.0}}}, "ground_state": {"method": "r²SCAN", "program": "our DFT code", "energy_above_hull_meV_per_atom": 0, "magnetic_order_without_4f_moments": "none"}, "notes_on_the_results": {"notes": ["Another cut of this face gives 0.67 J/m².", "The remaining notes are on the crystal's structure and ground state.", "In r²SCAN, a gap as narrow as this crystal's is often half the real one, or less."]}, "run_times": {"this_property": ["The learned potential PET-OMat, first guess at the structure, which DFT may not use (40 atoms): 13 s on 4 vCPUs (AMD EPYC).", "The learned potential PET-OMat, screening and relaxations of candidate slabs, 3 runs (at most 128 atoms): from 1.7 min (1 face) to 7.1 min (12 faces) on 16 vCPUs (AMD EPYC), summing to 12 min.", "Our DFT code, r²SCAN relaxation in a fixed cell, 10 runs (cell with vacuum): from 33 s (40 atoms, 16 k-points, 5 steps) to 2.8 min (120 atoms, 4 k-points, 6 steps) on 16 vCPUs, summing to 16 min.", "Our DFT code, r²SCAN single point, 17 runs: from 11 s (40 atoms, 9 k-points, cell with vacuum) to 9.2 min (120 atoms, 30 k-points, cell with vacuum) on 16 vCPUs, summing to 29 min.", "Our DFT code, r²SCAN single point with band energies, 4 runs: from 46 s (40 atoms, 30 k-points, bands at 1 k-point) to 7.7 min (120 atoms, 10 k-points, bands at 13 k-points, cell with vacuum) on 16 vCPUs, summing to 15 min.", "Our DFT code, HSE06 single point with band energies (40 atoms, 12 k-points, bands at 7 k-points): 16 min on 32 vCPUs (Intel Xeon).", "Our DFT code, HSE06 single point, 3 runs (80 atoms, cell with vacuum): from 47 min (4 k-points) to 1.8 h (3 k-points) on 32 vCPUs (Intel Xeon), summing to 3.7 h.", "Our DFT code, HSE06 single point (40 atoms, 9 k-points, cell with vacuum): 11 min on 16 vCPUs (Intel Xeon).", "Together these used 150 vCPU-hours.", "These runs were for 5 cuts of its faces together."]}}